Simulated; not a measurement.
{"capacitor": "A film of wurtzite Al₀.₈₆Sc₀.₁₄N (0001), 8 cation planes thick, at the polar bulk's lattice, between WSi₂(110) electrodes", "model": "It's a periodic stack at 0 K, which starts as one domain with abrupt, coherent interfaces, though the search may move their outermost anions. One slab of the electrode joins the film's top to the next image's bottom, which shorts the capacitor. The cell's area is 60.9 Å², each plane has 7 of the film's cations, and the electrodes are strained onto it. The alloy is one ordered arrangement, with the same composition in every layer, and its rarer cations in zigzag chains of neighbours across the film, so its gap can differ from a random alloy's. Unless a change is named, the film starts stoichiometric, in whole bilayers. Polarisation is counted from the flat, layered form's, so it points to the metal-polar face.", "method": "Plane-wave PAW DFT in VASP 6.6.1 at 520 eV, with 4 irreducible k-points, Gaussian smearing of 0.15 eV and no spin. For each face the learned potential PET-MAD proposed structures, from a basin-hopping search of the registry and the outermost atoms' places, at one orientation of the electrode. Where it found several low ones, they were ranked by three DFT steps each, in a film of 6 cation planes whose middle was held as in the bulk. The whole stack's atoms and its third cell vector were then relaxed in r²SCAN+rVV10, with PET-MAD proposing the steps. Every other method is a single point on that structure. A barrier is the distance from the Fermi level to the film's band edge, extrapolated to its outermost cations along the straight line of the electrostatic potential at its middle's atoms, whose slope is the field. In a polar (001) fluorite that line is fitted with a tail from each face, which falls to 31% a plane, so its field is the one that the middle would have without the faces' distortions. r²SCAN+rVV10's edges are those of a crystal that repeats the film's middle, on a Γ-centred mesh and without spin–orbit coupling. Each other method's edges are those, moved by its difference from r²SCAN+rVV10 in the bulk. r²SCAN+rVV10, PBEsol, LDA and RPBE, whose gaps are too small, are each self-consistent in the whole stack, as is TASK, whose gap is wider. The values with HSE06's edges keep r²SCAN+rVV10's potential and Fermi level in the stack. The polarisation is the Berry phase of the crystal that repeats the middle, and the displacement field adds the electrons' response to the film's field, by PBEsol's optical permittivity. A layer's offset is null where it lacks a fifth or more of the bulk's anions. A contact is a pair within 1.2 times the sum of its covalent radii, and isn't a bond where anions lie between two metals.", "known_errors": "These ideal interfaces miss our marks against measured ones, which are rough, oxidised and full of defects. Our 52 barriers with HSE06's edges are a mean of 0.6 eV (28%) off, counting three that we couldn't calculate as wholly wrong, and their changes between electrodes 0.47 eV (94%), with 71% of signs right. In GaN the Fermi level always came out too near the valence band, by up to 1.2 eV. In our own tests, HSE06 in the whole stack differed from its edges alone by a mean of 0.15 eV, and by up to 0.7 (25%). An electrode twice as thick moved two stacks' barriers by up to 0.07 eV (3%), and Quantum ESPRESSO matched VASP's PBEsol barriers to a mean of 0.01 eV (under 1%). The barriers' changes on switching also miss our mark. Eight are a mean of 0.7 eV (130%) from measured ones, which is worse than guessing no change. SrRuO₃'s screening length on BaTiO₃ is 2.1 and 3.4 times two measured ones. An electrode twice as thick moved two stacks' changes by 0.05 eV (14 and 10%). Faces of nearly the same energy can have very different barriers, and the search can miss a lower one. Between HfO₂, Hf₀.₅Zr₀.₅O₂ and ZrO₂ on one electrode, beyond the usual shift between those films, 30% of the barriers differed by over 0.25 eV (14% of their mean), and the worst by 2.5 eV, which can reverse the change on switching. So such a difference may come from the face that was found, and not from the film or electrode.", "numerical_checks": "The relaxation took 11 DFT points, and left a largest force of 0.025 eV/Å. A single point with spin ended with moments of up to 0.35 µB, on W, and an energy 0.024 eV a cell lower. A finer k-mesh moves PBEsol's barriers by up to 0.004 eV (0.1% of its gap), and the voltage across the film from 0.393 to 0.390 V (by 1%). Spin moves r²SCAN+rVV10's barriers by up to 0.016 eV (0.4% of its gap), and the voltage across the film from 0.426 to 0.412 V (by 3%).", "doubts": ["The electrode is strained by up to 7.7%.", "Some of these results are doubtful; see the notes after them."], "the_film's_bulk": {"lattice": "stress-free", "atoms_in_its_cell": 28, "that_cell's_r²SCAN+rVV10_edges_A": [8.374, 8.395, 4.972], "angles_deg": [90.0, 90.0, 120.0], "gaps_eV": {"r²SCAN+rVV10": 3.91, "PBEsol": 3.4, "LDA": 3.35, "RPBE": 3.53, "TASK": 4.55, "HSE06": 4.85}, "the_polar_phase's_r²SCAN+rVV10_polarisation_across_the_film_uC_per_cm2": 123.4, "its_PBEsol_optical_permittivity": 5.12}, "the_electrodes": {"crystal": "tetragonal WSi₂", "face": "WSi₂(110)", "r²SCAN+rVV10_bulk_a_b_c_A": [3.205, 3.205, 7.793], "principal_strains_to_fit_the_film_percent": [7.7, 6.6], "atomic_planes": 5, "atoms_in_its_first_plane": {"W": 3, "Si": 6}}, "on_switching": {"about": "The downward state is the upward one inverted. Each polarity has its own lowest interfaces, so these include any change in their bonding or registry, which a real electrode may not follow. The effective screening length is ε₀ times the barrier's change over the displacement field's, and is negative where that bonding outweighs the imperfect screening.", "either_electrode": {"electron_barrier_with_the_polarisation_pointing_away_less_towards_it_eV": {"r²SCAN+rVV10": -0.43, "PBEsol": -0.39, "LDA": -0.37, "RPBE": -0.41, "TASK": -0.44, "the_methods_agree_in_sign": "yes", "PBEsol_on_a_finer_k-mesh": -0.39, "r²SCAN+rVV10_with_spin": -0.41}, "r²SCAN+rVV10_effective_screening_length_A": -0.015}}, "polarised_upwards": {"outcome": "It stays polar, with 102% of the bulk's polarisation across its middle.", "between_the_outermost_cation_planes_A": 17.5, "barriers_at_the_bottom_and_top_eV": {"HSE06's edges on r²SCAN+rVV10's line-up": {"for_electrons": [1.96, 2.39], "for_holes": [2.99, 2.56]}, "r²SCAN+rVV10": {"for_electrons": [1.64, 2.07], "for_holes": [2.38, 1.95]}, "PBEsol": {"for_electrons": [1.38, 1.77], "for_holes": [2.13, 1.73]}, "LDA": {"for_electrons": [1.33, 1.7], "for_holes": [2.13, 1.75]}, "RPBE": {"for_electrons": [1.48, 1.88], "for_holes": [2.16, 1.76]}, "TASK": {"for_electrons": [2.01, 2.45], "for_holes": [2.65, 2.21]}, "PBEsol_on_a_finer_k-mesh": {"for_electrons": [1.39, 1.78], "for_holes": [2.12, 1.73]}, "r²SCAN+rVV10_with_spin": {"for_electrons": [1.64, 2.05], "for_holes": [2.38, 1.97]}}, "upward_field_in_the_film_MV_per_cm": {"r²SCAN+rVV10": 2.4, "PBEsol": 2.2, "LDA": 2.1, "RPBE": 2.3, "TASK": 2.5}, "r²SCAN+rVV10_in_the_middle": {"upward_polarisation_of_its_structure_at_no_field_uC_per_cm2": 125.4, "upward_displacement_field_uC_per_cm2": 126.5, "strain_across_the_film_percent": 0.2}, "r²SCAN+rVV10_cation_planes_from_the_bottom": {"height_A": [0.0, 2.52, 5.01, 7.51, 10.0, 12.49, 14.98, 17.5], "cations'_offset_above_their_layer's_anions_A": [0.54, 0.57, 0.57, 0.57, 0.57, 0.57, 0.57, 0.6], "that_offset_in_the_bulk_A": [0.56, 0.56, 0.56, 0.56, 0.56, 0.56, 0.56, 0.56], "states_at_the_Fermi_level_per_eV_and_cation": [0.017, 0.001, 0.00011, 2.3e-05, 9.7e-05, 0.00066, 0.007, 0.024], "cations'_mean_Bader_charge_e": [2.32, 2.32, 2.32, 2.32, 2.32, 2.32, 2.32, 2.19]}, "r²SCAN+rVV10_interfaces": {"bottom": {"outermost_cations_to_the_electrode's_first_plane_A": 2.64, "that_plane's_buckling_A": 1.18, "outermost_non-metals'_heights_beyond_those_cations_A": {"N": [0.38, 0.43, 0.5, 0.51, 0.57, 0.59, 0.76]}, "contacts_from_the_film_to_the_electrode": [{"pair": "N–Si", "per_nm2": 6.6, "shortest_and_mean_A": [1.81, 1.82]}, {"pair": "N–W", "per_nm2": 4.9, "shortest_and_mean_A": [2.15, 2.27]}, {"pair": "Al–Si", "per_nm2": 1.6, "shortest_and_mean_A": [2.67, 2.67]}, {"pair": "Sc–Si", "per_nm2": 1.6, "shortest_and_mean_A": [2.68, 2.68]}, {"pair": "Al–W", "per_nm2": 4.9, "shortest_and_mean_A": [3.1, 3.13]}, {"pair": "Sc–W", "per_nm2": 4.9, "shortest_and_mean_A": [3.44, 3.52]}], "Bader_charge_of_the_electrode's_nearer_half_e_per_nm2": 4.83, "outermost_non-metals'_mean_Bader_charges_e": {"N": -2.23}, "search": "PET-MAD relaxed 192 structures, and DFT tried 4. In J/m² over the chosen one they had 0.00, 0.08, 0.14, 0.02 in r²SCAN+rVV10, roughly, and 0.00, 0.13, 0.17, 0.20 on PET-MAD."}, "top": {"outermost_cations_to_the_electrode's_first_plane_A": 2.52, "that_plane's_buckling_A": 0.33, "outermost_non-metals'_heights_beyond_those_cations_A": {"N": [-0.68, -0.65, -0.64, -0.62, -0.57, -0.51, -0.5]}, "contacts_from_the_film_to_the_electrode": [{"pair": "Al–Si", "per_nm2": 4.9, "shortest_and_mean_A": [2.53, 2.6]}, {"pair": "Al–W", "per_nm2": 6.6, "shortest_and_mean_A": [2.71, 2.95]}, {"pair": "Sc–Si", "per_nm2": 3.3, "shortest_and_mean_A": [2.78, 2.82]}, {"pair": "Sc–W", "per_nm2": 3.3, "shortest_and_mean_A": [3.38, 3.55]}], "Bader_charge_of_the_electrode's_nearer_half_e_per_nm2": -4.48, "outermost_non-metals'_mean_Bader_charges_e": {"N": -2.31}, "search": "PET-MAD relaxed 192 structures, and DFT tried 4. In J/m² over the chosen one they had 0.00, 0.17, 0.15, 0.33 in r²SCAN+rVV10, roughly, and 0.00, 0.07, 0.08, 0.21 on PET-MAD."}}, "r²SCAN+rVV10_structure": {"formula": "N56Sc8Al48W15Si30", "cell_A": [[8.374, 0.0, 0.0], [-4.201, 7.268, 0.0], [-2.82, -1.25, 31.477]], "only_these_atoms_are_printed": "those from 0.7 Å inside the outermost cations' planes to 3.7 Å outside", "atoms_x_y_z_A": "Si 2.61 2.58 -3.36; Si 0.14 0.13 -3.09; W 2.72 0.01 -2.83; W 2.92 5.13 -2.82; W 7.02 2.15 -2.75; Si 4.58 1.73 -2.29; Si 0.77 3.68 -2.26; Si -1.54 4.70 -2.23; Si 0.78 6.39 -2.18; N 3.53 5.20 -0.76; N 7.11 1.56 -0.59; N 4.29 2.31 -0.57; N 2.11 0.31 -0.51; N 1.16 3.39 -0.50; N -1.76 4.54 -0.43; Sc -4.15 7.21 -0.41; N 0.79 6.49 -0.38; Al 2.48 2.05 -0.03; Al 4.83 4.05 -0.02; Al -1.04 6.20 0.11; Al 1.89 5.05 0.11; Al -0.61 3.10 0.12; Al 5.48 1.00 0.12; N 1.87 5.13 16.82; N 5.39 0.99 16.86; N 4.88 4.13 16.86; N -0.95 6.03 16.88; N -0.55 3.01 16.93; N 2.49 2.17 16.99; N 4.11 7.17 17.00; Al 4.30 2.43 17.43; Al 3.61 5.43 17.44; Al 1.22 3.49 17.48; Al 7.15 1.30 17.52; Al 0.77 6.50 17.53; Sc 1.94 0.21 17.55; Al -1.72 4.42 17.57; Si 0.62 4.79 19.89; Si 4.93 2.45 19.91; Si 3.46 4.91 19.92; Si -0.78 2.45 19.95; Si 3.42 0.02 19.99; Si -3.47 7.22 20.05; W 2.02 2.40 20.12; W 6.26 0.03 20.18; W -2.09 4.87 20.21"}}, "notes_on_the_results": {"doubts": ["In this stack, the bottom electrode's plane 1, counted from the film, rearranged, with atoms 0.9 Å (rms) from its crystal's sites.", "In this stack, the top electrode's plane 1, counted from the film, slid over the next by 2.4 Å, out of its crystal's stacking."]}, "run_times": ["r²SCAN+rVV10 relaxation of the film's bulk crystal in VASP (28 atoms): 7,406 s on 32 vCPUs (AMD EPYC).", "r²SCAN+rVV10, PBEsol, LDA, RPBE, TASK band edges of the film's bulk crystal in VASP (28 atoms): 233 s on 32 vCPUs (AMD EPYC).", "HSE06 band edges of the film's bulk crystal in VASP (28 atoms): 884 s on 32 vCPUs (AMD EPYC).", "r²SCAN+rVV10 Berry phases and PBEsol optical permittivity of the film's bulk crystal in VASP (28 atoms): 1,209 s on 32 vCPUs (AMD EPYC).", "r²SCAN+rVV10 relaxation of an electrode's bulk crystal in VASP (6 atoms): 1,018 s on 16 vCPUs (AMD EPYC).", "search for an interface's structure with the learned potential PET-MAD, 2 runs (101 atoms): 377 to 556 s each on 32 vCPUs (AMD EPYC).", "first relaxation of a capacitor with the learned potential PET-MAD, 8 runs (129 to 157 atoms): 16 to 31 s each on 8 vCPUs (AMD EPYC, Intel Xeon).", "r²SCAN+rVV10 relaxation of a capacitor in VASP, with steps from PET-MAD, 9 runs (129 to 157 atoms): 1,384 to 4,910 s each on 32 vCPUs (AMD EPYC, Intel Xeon).", "r²SCAN+rVV10 single point of a capacitor in VASP, with Bader charges by critic2 (157 atoms): 1,000 s on 32 vCPUs (AMD EPYC).", "PBEsol, LDA, RPBE single points of a capacitor in VASP (157 atoms): 1,094 s on 32 vCPUs (AMD EPYC).", "PBEsol single point of a capacitor in VASP (157 atoms): 626 s on 32 vCPUs (AMD EPYC).", "r²SCAN+rVV10 single point of a capacitor with spin in VASP (157 atoms): 2,269 s on 32 vCPUs (AMD EPYC).", "TASK single point of a capacitor in VASP (157 atoms): 881 s on 32 vCPUs (AMD EPYC).", "r²SCAN+rVV10 band edges and Berry phase of a crystal that repeats the film's middle in VASP (28 atoms): 95 s on 32 vCPUs (AMD EPYC)."]}